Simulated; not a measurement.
{"formula": "Sc3NiZn", "space_group": "Cmcm", "property": "relaxed structure and formation energy", "method": {"name": "r²SCAN", "program": "dft", "known_error": "On magnetic metals in our tests, it missed measured formation enthalpies by 0.08 eV per atom and volumes by 2% on average. Its competing phases and elements may have used any of our builds. Put on one zero, their energies agreed within 0.13 meV per atom in nine of ten, but about one magnetic run in fifty ended in another state."}, "notes": ["A learned potential took the relaxation's first steps, and DFT finished it. No distortion of lower symmetry was looked for, except any that an order of spins or orbitals brings, so the crystal may be unstable against one.", "The hull is built from a list of measured and predicted phases of these elements, in the same method. Most of those were relaxed by a learned potential and then loosely by DFT, which in a few left the potential's cell as it was.", "In our tests the cohesive energies of 22 transition metals missed by 0.4 eV per atom on average, and a compound carries its elements' errors in proportion.", "The states at the Fermi level are averaged over about 0.1 eV.", "A label such as Sc1 counts that element's sites, in the structure's order.", "The formation energy is relative to hcp Sc (ferromagnetic in r²SCAN, unlike the real metal; the moments lower that metal by about 40 meV per Sc atom), ferromagnetic fcc Ni and hcp Zn.", "Our list of phases has no other structure of this formula, so none was compared."], "caution": "Some of these results are doubtful; see the notes after them.", "values": {"formation_energy_eV_per_atom": -0.308, "energy_above_hull_meV_per_atom": 61, "cohesive_energy_eV_per_atom": 3.95, "band_gap_eV": 0.0, "states_at_fermi_level_per_eV_per_atom": 0.7, "unenhanced_sommerfeld_coefficient_mJ_per_K2_per_mol_of_atoms": 1.65, "density_g_per_cm3": 4.62, "volume_Å3_per_atom": 18.6, "magnetic_order": "antiferromagnetic", "kind_of_order_is_decided_in_this_method": false, "net_moment_μB_per_formula_unit": 0.0, "dimensions_of_bonding": 3, "is_polar": false, "nearest_neighbours_Å": {"Sc–Ni": 2.78, "Sc–Zn": 2.79}, "neighbours": {"Sc1": "2 Zn at 2.80 Å, 2 Ni at 2.83 Å and 9 Sc at 3.23 to 3.30 Å", "Sc2": "4 Ni (2 at 2.78 and 2 at 2.79 Å), 4 Zn (2 at 2.81 and 2 at 2.82 Å) and 6 Sc (2 at 3.23 and 4 at 3.24 Å)", "Sc3": "2 Zn at 2.79 Å, 2 Ni at 2.82 Å and 9 Sc at 3.23 to 3.32 Å", "Ni": "8 Sc at 2.78 to 2.83 Å and 5 Zn (1 at 3.22 and 4 at 3.24 Å)", "Zn": "8 Sc at 2.79 to 2.82 Å and 5 Ni (1 at 3.22 and 4 at 3.24 Å)"}, "lowest_mixture_of_other_formulas": [{"formula": "Sc10NiZn3", "space_group": "P6_3/mmc", "share_of_atoms": 0.467, "formation_energy_eV_per_atom": -0.282, "structure_is_by_analogy": true}, {"formula": "Sc2NiZn", "space_group": "P4/mmm", "share_of_atoms": 0.4, "formation_energy_eV_per_atom": -0.438, "structure_is_from": "Alexandria"}, {"formula": "ScNi", "space_group": "Pm-3m", "share_of_atoms": 0.133, "formation_energy_eV_per_atom": -0.466, "structure_is_from": "the Materials Project"}], "energy_above_that_mixture_meV_per_atom": 61}, "structure": {"cell": {"a": 4.585, "b": 17.674, "c": 4.59}, "sites": [["Sc", "4c", 0, 0.0667, 0.25], ["Sc", "4c", 0, 0.2497, 0.25], ["Sc", "4c", 0, 0.4322, 0.25], ["Ni", "4c", 0, 0.6603, 0.25], ["Zn", "4c", 0, 0.8425, 0.25]], "relaxed_in": "r²SCAN", "before_relaxation": {"source": "a calculated one from the Alexandria database", "space_group": "Cmcm", "cell": {"a": 4.588, "b": 18.045, "c": 4.58}, "sites": [["Sc", "4c", 0, 0.0683, 0.25], ["Sc", "4c", 0, 0.2499, 0.25], ["Sc", "4c", 0, 0.4309, 0.25], ["Ni", "4c", 0, 0.6601, 0.25], ["Zn", "4c", 0, 0.8413, 0.25]]}}, "notes_on_the_results": {"notes": ["The magnetic order is undecided, since the lowest states are too close to rank with confidence. DFT often gives a metal weak moments that the real one lacks, so this one's may not be real."]}, "run_times": {"relaxation_and_ground_state": ["The learned potential PET-OMat, first guess at the structure, which DFT may not use (10 atoms): 10 s on 4 vCPUs (AMD EPYC).", "r²SCAN single point, 3 runs (10 atoms): from 12 s (280 k-points, light settings) to 33 s (48 k-points, spin-polarised) on 4 vCPUs, summing to 68 s.", "r²SCAN single point, 10 runs (spin-polarised): from 10 s (10 atoms, 280 k-points, light settings) to 27 s (10 atoms, 540 k-points) on 16 vCPUs, summing to 3.2 min.", "r²SCAN relaxation, 2 runs (10 atoms, 7 steps): 12 s (216 k-points) and 26 s (224 k-points, spin-polarised) on 16 vCPUs (AMD EPYC).", "r²SCAN single point with band energies (20 atoms, 288 k-points, bands at 138 k-points, spin-polarised): 64 s on 16 vCPUs (AMD EPYC).", "Together these used 84 vCPU-minutes."]}}